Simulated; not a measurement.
{"formula": "CuCrZrS4", "space_group": "P2/m", "property": "magnetic ordering temperature, exchange couplings and magnons", "method": {"name": "r²SCAN fit to collinear orders' energies, with a classical Monte Carlo", "program": "The DFT code and UppASD 6.0.2", "known_error": "On insulators in our tests, it came within a quarter of the measured ordering temperature for 8 of 17, and was mostly too high."}, "notes": ["The couplings are from the energies of collinear orders, with the relaxed crystal held. 18 runs were made, in cells of up to 28 atoms. The k-meshes have 45 to 80 points.", "The magnons are from linear spin-wave theory without anisotropy.", "The Curie–Weiss temperature is much rougher than an ordering temperature, and can have the wrong sign where couplings compete.", "A coupling's neighbours are the number of such pairs that an atom of its first site has, on average.", "With the same couplings, quantum spins S would have mean-field and Curie–Weiss temperatures (S + 1)/S times as large as these classical ones.", "For Cr, Mn, Fe and Ni, r²SCAN's couplings are about 1.2 to 2.2 times too strong (judging by Alaei et al., arXiv:2504.15764). Classical spins order too low, which partly hides that in the temperature.", "The remaining notes are on the crystal's structure and ground state.", "r²SCAN can choose the wrong magnetic order, or give one to a crystal that really has none."], "caution": "Some of these results are doubtful; see the notes after them.", "values": {"neel_temperature_K": 63, "mean_field_temperature_K": 109, "curie_weiss_temperature_K": 39, "model_keeps_the_order": true, "magnon_bandwidth_meV": 35, "fastest_magnon_speed_km_per_s": 4.8, "slowest_magnon_speed_km_per_s": 2.7, "mean_spins_with_what_they_induce_μB": {"Cr": 3.0}, "chief_couplings": [{"pair": "Cr–Cr", "distance_Å": 3.57, "neighbours": 2, "spins": "parallel", "J_meV": 10.9}, {"pair": "Cr–Cr", "distance_Å": 5.88, "neighbours": 2, "spins": "opposed", "J_meV": -0.7}, {"pair": "Cr–Cr", "distance_Å": 6.88, "neighbours": 4, "spins": "opposed", "J_meV": -0.22}, {"pair": "Cr–Cr", "distance_Å": 7.08, "neighbours": 4, "spins": "opposed", "J_meV": -1.7}, {"pair": "Cr–Cr", "distance_Å": 7.15, "neighbours": 2, "spins": "parallel", "J_meV": -1.3}]}, "structure": {"cell": {"a": 5.878, "b": 3.573, "c": 6.109, "beta": 92.11}, "sites": [["Cu", "1a", 0, 0, 0], ["Cr", "1d", 0.5, 0, 0], ["Zr", "1h", 0.5, 0.5, 0.5], ["S", "2m", 0.2521, 0, 0.3124], ["S", "2n", 0.2595, 0.5, 0.8408]], "relaxed_in": "r²SCAN", "starting_structure": "a calculated one from the Materials Project"}, "ground_state": {"method": "r²SCAN", "program": "dft", "energy_above_hull_meV_per_atom": 75, "magnetic_order": "antiferromagnetic"}, "notes_on_the_results": {"notes": ["They are fitted to E = −Σ J e·e over pairs of unit vectors, so a positive J favours parallel spins. There are 6 couplings, out to 7.1 Å, which take in those of longer bonds. Of the couplings, 1 is too small to tell from none, and taken as none. The fit misses the energies by 0.32 meV per spin, where those energies span 30 meV per spin. So large a misfit could hide weak couplings that matter, so the results are rough.", "All of one atom's couplings add up to: Cr +28.2 meV. In such a sum each counts as positive where it favours this order. In the model, parallel spins lie 9.0 meV per spin above this order, with the structure held.", "In the model this order is stable against every small turn, so no spiral, canting or other order lies lower.", "The remaining notes are on the crystal's structure and ground state.", "The crystal lies 75 meV per atom above another structure of this formula, one from the Materials Project in space group Imma.", "Calculated moments can open a gap as narrow as this crystal's in one that is really a metal, as r²SCAN's do in TaSe₂, though a real gap may also be wider."]}, "run_times": {"this_property": ["r²SCAN single point, 10 runs (14 atoms, 72 k-points, spin-polarised): 16 to 37 s each on 4 vCPUs, summing to 4.2 min.", "r²SCAN single point, 8 runs (spin-polarised): from 7 s (14 atoms, 80 k-points) to 18 s (28 atoms, 45 k-points) on 16 vCPUs, summing to 95 s.", "UppASD, classical Heisenberg Monte Carlo temperature scan with the model's ground state and spin waves (2 spins and 14 couplings per cell, supercells of some thousands of spins): 21 s on 16 vCPUs (AMD EPYC).", "Together these used 48 vCPU-minutes."]}}